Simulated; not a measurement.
{"formula": "NbCoNiZn", "space_group": "F-43m", "property": "magnetic ground state among collinear orders", "method": {"name": "r²SCAN", "program": "dft", "known_error": "On metals of V to Ni other than oxides and halides in our tests, it told rightly whether a magnet has a net moment or is an antiferromagnet in 82 of 96, made strong magnets' net moments 14% too large on average, and gave moments to 13 of 22 that have no magnetic order. Its competing phases and elements may have used any of our builds. Put on one zero, their energies agreed within 0.13 meV per atom in nine of ten, but about one magnetic run in fifty ended in another state."}, "notes": ["The moments are spins alone, and a site's is that within a sphere whose radius is about 0.4 of its atom's shortest bond.", "The polarisation is averaged over about 0.1 eV.", "Moments that are too large can reverse the polarisation's sign, as they do in iron.", "r²SCAN puts the magnetic metals Cr, Fe and Co too low in energy beside many of their compounds, so one that has been made can seem unstable, most of all where that element is among its competing phases.", "In our tests r²SCAN made most magnetic metals' net moments too large, a few by over half. A weak moment can be several times too large, and even a large one may not be real."], "caution": "Some of these results are doubtful; see the notes after them.", "structure": {"cell": {"a": 5.93}, "sites": [["Nb", "4a", 0, 0, 0], ["Co", "4c", 0.25, 0.25, 0.25], ["Ni", "4d", 0.75, 0.75, 0.75], ["Zn", "4b", 0.5, 0.5, 0.5]], "relaxed_in": "r²SCAN", "starting_structure": "a calculated one from the Alexandria database"}, "values": {"magnetic_order": "ferromagnetic", "kind_of_order_is_decided_in_this_method": true, "net_moment_μB_per_formula_unit": 2.0, "magnetisation_T": 0.45, "site_moments_μB": {"Nb": 0.04, "Co": 1.45, "Ni": 0.59}, "spin_polarisation_at_fermi_level_percent": 92, "list_of_orders": [{"order": "parallel spins", "energy_meV_per_magnetic_atom": 0}, {"order": "spins opposed in 2/3 of the Co–Co pairs at 4.19 Å (0.1 μB on Ni)", "energy_meV_per_magnetic_atom": 17.2}, {"order": "spins opposed in half of the Co–Ni pairs at 2.96 Å and half of the Co–Co pairs at 4.19 Å (0.2 μB on Ni)", "energy_meV_per_magnetic_atom": 27}]}, "ground_state": {"method": "r²SCAN", "program": "dft", "energy_above_hull_meV_per_atom": 5}, "notes_on_the_results": {"notes": ["By their coarse meshes of k-points, the list's energies can be several meV off.", "The crystal's relaxation moved far from the starting structure.", "The crystal's relaxation began in space group I-4m2 with 4 atoms in the primitive cell, and ended within 0.03 Å of the higher symmetry of space group F-43m.", "This is the lowest state found from 12 collinear starts. The list's distances and energies, per Co or Ni atom, are from rougher runs with fewer k-points, on the structure relaxed from parallel spins. With the two compared states relaxed and with the full k-points, the best other state lies 16.3 meV per Co or Ni atom higher. The list leaves out the state without moments, which lies at +198.", "The minority spin has a gap of 0.35 eV, with the Fermi level within 0.05 eV of its upper edge."]}}